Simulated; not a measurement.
{"formula": "Zn2FeTeO6", "space_group": "P1", "property": "band gap and magnetic moments under pressure", "method": {"name": "r²SCAN+U (U = 2.5 eV on Fe), from cells of slightly less and more volume with the shape and atoms relaxed, at 0 K", "program": "dft", "known_error": "In our tests of r²SCAN on nine mostly stiff crystals without moments, the gap's dE/d ln V was on average 1.0 eV from the measured one and its dE/dP 7 meV per GPa, though a soft crystal's error per GPa can be many times that, and those tests say nothing of a magnet's slopes."}, "notes": ["The slopes leave out spin–orbit coupling, which can change them.", "The remaining notes are on the crystal's structure and ground state.", "In our tests on oxides, the gap in r²SCAN with a U missed measured ones by 0.5 eV on average, and was about as often too wide as too narrow.", "r²SCAN+U can choose the wrong magnetic order, or give one to a crystal that really has none."], "caution": "Some of these results are doubtful; see the notes after them.", "values": {"gap_slope_with_pressure_meV_per_GPa": 5.5, "gap_slope_with_log_volume_eV": -0.9, "least_direct_gap_slope_with_log_volume_eV": -0.9, "log_moment_slope_with_log_volume": 0.02, "hydrostatic_bulk_modulus_GPa": 164}, "structure": {"cell": {"a": 5.176, "b": 5.209, "c": 5.504, "alpha": 117.28, "beta": 91.23, "gamma": 119.25}, "sites": [["Zn", "1a", 0, 0, 0], ["Zn", "1a", 0.498, 0.9898, 0.4846], ["Fe", "1a", 0.2803, 0.5524, 0.8333], ["Te", "1a", 0.7881, 0.5673, 0.3566], ["O", "1a", 0.0412, 0.4496, 0.1406], ["O", "1a", 0.1621, 0.0302, 0.6164], ["O", "1a", 0.4153, 0.0996, 0.1469], ["O", "1a", 0.5868, 0.7402, 0.6212], ["O", "1a", 0.6809, 0.7222, 0.135], ["O", "1a", 0.8859, 0.451, 0.6206]], "relaxed_in": "r²SCAN+U (U = 2.5 eV on Fe)", "starting_structure": "a calculated one from the Alexandria database"}, "ground_state": {"method": "r²SCAN+U", "program": "dft", "energy_above_hull_meV_per_atom": 61, "band_gap_eV": 0.8, "band_gap_with_spin_orbit_eV": 0.8, "magnetic_order": "antiferromagnetic"}, "notes_on_the_results": {"notes": ["With 2% less and more volume (steps of 0.02 in ln V), and the shape and atoms relaxed, in the same magnetic order, the pressure changes by +3.46 and −3.10 GPa, which is a bulk modulus of 164 GPa. Each 1% of volume changes a by 0.23%, b by 0.29% and c by 0.39%, and the angles too.", "The r²SCAN+U gap changes by +21 meV when squeezed and by −15 meV when stretched, so dE/d ln V is −0.90 eV and dE/dP is 5.5 meV per GPa.", "The gap stays direct, so the least direct gap has nearly the same slope.", "The integral of the spin density's size, which is 0.40 μB per atom, changes by −0.04% when squeezed and by +0.04% when stretched, so d ln m/d ln V is 0.02.", "A slope of under 1 eV in the volume is within the method's error, so even its sign is unsure."]}, "run_times": {"this_property": ["r²SCAN+U relaxation in a fixed cell, 11 runs (20 atoms, 192 k-points, spin-polarised): from 95 s (3 steps) to 3.5 min (6 steps) on 16 vCPUs (AMD EPYC), summing to 28 min.", "r²SCAN+U single point with band energies, 3 runs (20 atoms, 192 k-points, spin-polarised): from 53 s to 63 s (both of those: bands at 94 k-points) on 16 vCPUs (AMD EPYC), summing to 3.0 min.", "Together these used 8.2 vCPU-hours."]}}